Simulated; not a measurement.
{"defect": "interstitial O", "place": "0.1 Å into the amorphous Al₂O₃ from interface 1, amorphous InGaZn₄O₇ under amorphous Al₂O₃", "stack": "amorphous Al₂O₃ on amorphous InGaZn₄O₇", "series": ["interstitial O in a stack of amorphous Al₂O₃ on amorphous InGaZn₄O₇, by its depth at interface 1, amorphous InGaZn₄O₇ under amorphous Al₂O₃"], "model": "The clean cell has 273 atoms and is 11.0 × 11.0 Å in the plane. It repeats 14 Å of amorphous InGaZn₄O₇ and 11 Å of amorphous Al₂O₃, with no vacuum. The periodic stack has 14 Å of amorphous InGaZn₄O₇ and 11 Å of amorphous Al₂O₃, with two abrupt interfaces and no hydrogen. Both glasses were melted and quenched together, with walls to keep their cations from mixing, on the learned potential NEP89, and then annealed on the learned potential PET-MAD, while a restraint kept the layers from polarising along the normal. This one was chosen from 10 that r²SCAN relaxed, by their energies, gaps, built-in fields and odd coordinations. r²SCAN aged it by keeping whichever of 490 local disturbances lowered it, and relaxed its atoms and its period at a fixed area. The disorder of so small a cell leaves a built-in field of about 0.6 V/nm in the amorphous Al₂O₃, in r²SCAN. It is one model of many possible local structures.", "method": "Plane-wave PAW DFT in our DFT code, with waves that fade out about a cutoff of 510 eV and end at 561, the one k-point (¼, ¼, ¼) and 0.01 eV of Gaussian smearing. The meta-GGA r²SCAN and the screened hybrid HSE06 each relaxed all the atoms, at a fixed lattice. The learned potential PET-MAD, which knows no charge, relaxed 80 starts near this site and proposed 32 forms. Rough neutral single points, and then the relaxed states' orbitals, suggested which charges could be stable with the Fermi level between about -0.1 and 4.0 eV on HSE06's scale below. No charge past ±4 was tried, nor past ±2 in a cell that differs from the clean one only by an O atom or an added H. r²SCAN relaxed the likeliest forms, and some that were built by rule, with the charge +2, +1, 0, −1 or −2. In each charge that it held, it also relaxed any new form among the lowest two that another learned potential found from those forms and 32 or more distortions. That search had two rounds, whose starts and forms are counted together, repeats included. The second had more and other distortions, and handed up to twice as many forms to r²SCAN. HSE06 relaxed the lowest of them and further starts, with the charge +2, +1, 0, −1 or −2. Each charge's lowest state was then solved again, in every functional, with a free spin and a search for lower electronic states. A charge counts only if it stays at the defect. Its periodic images are removed by this study's own solution of Komsa and Pasquarello's model, with a Gaussian charge and a fitted dipole between layers of calculated permittivity, lined up at the far atoms. As a check, HSE06 relaxed each state again in a cell of twice the area, without that search. A layer's band edges are calculated apart, in the same functional on a k-mesh, and lined up by the potential at its inner atoms. They are the bulk material's, and lack a thin layer's confinement, though a monolayer's are those of the lone sheet. A crystal's have r²SCAN's shift from spin–orbit coupling, which nothing else has, and a glass's lie in the tails of its bands. No energy has vibrations or temperature.", "known_errors": "Against 10 measured levels of dangling bonds at Si and SiC under SiO₂, HSE06 was 0.58 eV off on average (28% of the gap). That failed our check, as it did no better between like cases than predicting no change. On Si its +1/0 levels were on average 0.31 eV too low (28%), and its 0/−1 levels 0.13 eV too high (12%). On SiC those of a C adatom over a second-layer C, which may not be the measured centre, were 2.01 eV too high (62%). Against 46 measured levels of main-group defects in bulk crystals, placed in the middle of such stacks' channels, HSE06 gave a value for 43, and was 0.13 eV off on average (7% of the gap). That missed our marks, but beat predicting no change between like cases. Against 24 measured levels of transition metals placed likewise, HSE06 was 0.18 eV off on average (13% of the gap). That passed our check. Against 9 measured levels in insulators, which are less surely assigned, HSE06 gave a value for 7, and was 0.54 eV off on average (8% of the insulator's calculated gap), mostly too low. That missed our marks, but beat predicting no change between like cases. Against 36 measured valence offsets at insulators, HSE06 was 0.73 eV off on average (36% of their size), mostly too low. That missed our marks, but beat predicting no change between like cases. HSE06's isotropic hyperfine couplings were a median of 22% from 9 measured ones. That missed our marks, but beat predicting no change between like cases. A 4×4 k-mesh moved r²SCAN's formation energies of seven defects by up to 0.03 eV (about 1%) in a stack on Si that is 12 Å wide, and a Si vacancy's by 0.18 eV (about 5%) in one of 11 Å. The search for forms had one round unless the method says two, and it can miss a lower one, above all in a glass. After one round, a harder search put some charge over 0.1 eV lower in r²SCAN in 18 of 70 random defects, by 0.55 eV on average (19% of those formation energies) and up to 1.3. After two, a third round did so in 8 of 50 others, by 0.47 eV on average (23% of those formation energies) and up to 1.0. A state with fewer than two unpaired electrons had our DFT code's light search for lower electronic states, and its standard one lowered none of 180 such states. In 139 defects, VASP's r²SCAN levels on the same structures differed by 0.02 eV on average (0.8% of the first layer's HSE06 gap).", "notes": ["In charge 0 and −2 the atoms ended in different forms in HSE06 and r²SCAN, so part of their difference is one of structure.", "In HSE06's charge −2 the stack has rebonded well beyond the defect, and an atom over 5 Å away has moved by over 1 Å. Its energy and levels include that rearrangement.", "In HSE06's charge −1 and −2 the added atom has pushed one of the stack's own over 2 Å away. The place given is the added atom's, and the trap may lie several Å from it.", "In HSE06's charge 0, −1 and −2 the atoms that have moved or rebonded reach nearly or right across the cell, so that form may need its own periodic images. ", "The defect may have further levels in its own layer's wider gap, since a charge whose orbital lies in the bands of amorphous InGaZn₄O₇ can't be kept on it here.", "A level within about 1 eV of an edge of amorphous Al₂O₃ may be that of a carrier which the glass traps by itself, beside the defect.", "In charge +1 it lies 1.5 Å into the amorphous InGaZn₄O₇ from interface 1, amorphous InGaZn₄O₇ under amorphous Al₂O₃.", "In HSE06 the valence band of amorphous Al₂O₃ reaches into the gap of amorphous InGaZn₄O₇, to 0.14 eV, so a level or a Fermi level under that lies in that band."], "conventions": "Edges, levels and orbitals count from each functional's own valence edge of amorphous InGaZn₄O₇, where that layer comes nearest to the defect. A formation energy has the Fermi level there, and exchanges atoms with O₂ molecules. Atoms keep their numbers in the clean stack. The near atoms' places count from the defect's centre, with z across the layers. Each is at its periodic image nearest that, so a bond may cross the cell's edge. An IAO charge is an atom's charge in our DFT code's intrinsic atomic orbitals. A distortion includes any shift of whole layers against each other, which so small a cell can exaggerate.", "band_edges_eV": {"HSE06": {"amorphous InGaZn₄O₇": {"valence": 0.0, "conduction": 2.47}, "amorphous Al₂O₃": {"valence": 0.14, "conduction": 5.58}}, "HISS": {"amorphous InGaZn₄O₇": {"valence": 0.0, "conduction": 3.4}, "amorphous Al₂O₃": {"valence": 0.05, "conduction": 6.56}}, "TASK": {"amorphous InGaZn₄O₇": {"valence": 0.0, "conduction": 2.25}, "amorphous Al₂O₃": {"valence": 0.01, "conduction": 6.12}}, "r²SCAN": {"amorphous InGaZn₄O₇": {"valence": 0.0, "conduction": 1.32}, "amorphous Al₂O₃": {"valence": 0.09, "conduction": 4.46}}}, "lowest held charges as the Fermi level rises through the gap of amorphous InGaZn₄O₇": {"HSE06": ["+2", "0", "−2"], "HISS": ["+2", "0", "−2"], "TASK": ["−1", "−2"], "r²SCAN": ["0", "−1", "−2"]}, "charge_transition_levels": [{"charges": "+2/+1", "eV": {"HSE06": 0.72, "HISS": 1.13, "TASK": -0.53, "r²SCAN": -0.33}, "against amorphous InGaZn₄O₇": {"in the gap": ["HSE06", "HISS"], "under the valence edge": ["TASK", "r²SCAN"]}, "in_HSE06": {"both_charges_can_be_the_lowest": false, "mass_weighted_distortion_angstrom_root_u": 18.0, "note": "The two charges differ in their bonds, so the distortion and any relaxation energy include that rebonding, which may have a barrier.", "from the edges of amorphous InGaZn₄O₇, eV": {"over_valence": 0.72, "under_conduction": 1.76}, "from the edges of amorphous Al₂O₃, eV": {"over_valence": 0.58, "under_conduction": 4.86}, "eV in a cell of twice the area": 0.96}}, {"charges": "+2/0", "eV": {"HSE06": 0.67, "HISS": 1.06, "TASK": -0.32, "r²SCAN": -0.21}, "against amorphous InGaZn₄O₇": {"in the gap": ["HSE06", "HISS"], "under the valence edge": ["TASK", "r²SCAN"]}, "in_HSE06": {"both_charges_can_be_the_lowest": true, "mass_weighted_distortion_angstrom_root_u": 23.3, "note": "The two charges differ in their bonds, so the distortion and any relaxation energy include that rebonding, which may have a barrier.", "from the edges of amorphous InGaZn₄O₇, eV": {"over_valence": 0.67, "under_conduction": 1.8}, "from the edges of amorphous Al₂O₃, eV": {"over_valence": 0.53, "under_conduction": 4.9}}}, {"charges": "+1/0", "eV": {"HSE06": 0.63, "HISS": 0.98, "TASK": -0.11, "r²SCAN": -0.09}, "against amorphous InGaZn₄O₇": {"in the gap": ["HSE06", "HISS"], "under the valence edge": ["TASK", "r²SCAN"]}, "in_HSE06": {"both_charges_can_be_the_lowest": false, "mass_weighted_distortion_angstrom_root_u": 21.0, "note": "The two charges differ in their bonds, so the distortion and any relaxation energy include that rebonding, which may have a barrier.", "from the edges of amorphous InGaZn₄O₇, eV": {"over_valence": 0.63, "under_conduction": 1.84}, "from the edges of amorphous Al₂O₃, eV": {"over_valence": 0.49, "under_conduction": 4.95}, "at the fixed atoms of charge +1": {"vertical_level_eV": 2.26, "relaxation_energy_eV": 1.63}}}, {"charges": "0/−1", "eV": {"HSE06": 1.46, "HISS": 2.13, "TASK": -0.14, "r²SCAN": 0.03}, "against amorphous InGaZn₄O₇": {"in the gap": ["HSE06", "HISS", "r²SCAN"], "under the valence edge": ["TASK"]}, "in_HSE06": {"both_charges_can_be_the_lowest": false, "mass_weighted_distortion_angstrom_root_u": 8.6, "note": "The two charges differ in their bonds, so the distortion and any relaxation energy include that rebonding, which may have a barrier.", "from the edges of amorphous InGaZn₄O₇, eV": {"over_valence": 1.46, "under_conduction": 1.01}, "from the edges of amorphous Al₂O₃, eV": {"over_valence": 1.32, "under_conduction": 4.12}}}, {"charges": "0/−2", "eV": {"HSE06": 1.32, "HISS": 1.79, "TASK": 0.2, "r²SCAN": 0.36}, "against amorphous InGaZn₄O₇": {"in the gap": ["HSE06", "HISS", "TASK", "r²SCAN"]}, "in_HSE06": {"both_charges_can_be_the_lowest": true, "mass_weighted_distortion_angstrom_root_u": 12.7, "note": "The two charges differ in their bonds, so the distortion and any relaxation energy include that rebonding, which may have a barrier.", "from the edges of amorphous InGaZn₄O₇, eV": {"over_valence": 1.32, "under_conduction": 1.15}, "from the edges of amorphous Al₂O₃, eV": {"over_valence": 1.18, "under_conduction": 4.26}}}, {"charges": "−1/−2", "eV": {"HSE06": 1.18, "HISS": 1.46, "TASK": 0.53, "r²SCAN": 0.68}, "against amorphous InGaZn₄O₇": {"in the gap": ["HSE06", "HISS", "TASK", "r²SCAN"]}, "in_HSE06": {"both_charges_can_be_the_lowest": false, "mass_weighted_distortion_angstrom_root_u": 7.4, "note": "The two charges differ in their bonds, so the distortion and any relaxation energy include that rebonding, which may have a barrier.", "from the edges of amorphous InGaZn₄O₇, eV": {"over_valence": 1.18, "under_conduction": 1.29}, "from the edges of amorphous Al₂O₃, eV": {"over_valence": 1.04, "under_conduction": 4.4}, "at the fixed atoms of charge −1": {"vertical_level_eV": 2.62, "relaxation_energy_eV": 1.44}, "at the fixed atoms of charge −2": {"vertical_level_eV": 0.29, "relaxation_energy_eV": 0.89}}}], "U = E(q+1) + E(q−1) − 2E(q), in eV, by q": {"+1": {"HSE06": -0.09, "HISS": -0.15, "TASK": 0.42, "r²SCAN": 0.24}, "0": {"HSE06": 0.83, "HISS": 1.14, "TASK": -0.03, "r²SCAN": 0.12}, "−1": {"HSE06": -0.28, "HISS": -0.67, "TASK": 0.68, "r²SCAN": 0.64}}, "charge_states": [{"charge": "+2", "formation_energy_eV": {"HSE06": -0.04, "HISS": -1.0, "r²SCAN": 1.69}, "in_HSE06": {"net_spin_moment_mu_B": 0, "atoms": [{"atom": "O274", "bonds_angstrom": {"O228": 1.406, "O245": 1.428}, "bond_angles_degrees": [113.0], "iao_charge": -0.04}, {"atom": "Ga3", "bonds_angstrom": {"O259": 1.824, "O102": 1.831, "O88": 1.871, "O140": 1.904}, "bond_angles_degrees": [87.4, 94.9, 103.9, 114.9, 117.8, 134.1], "iao_charge": 0.96, "iao_charge_in_the_clean_stack": 0.97}, {"atom": "O77", "bonds_angstrom": {"Ga4": 1.845, "Ga9": 1.86, "Zn38": 2.107}, "bond_angles_degrees": [104.0, 112.2, 128.0], "iao_charge": -0.88, "iao_charge_in_the_clean_stack": -0.79}, {"atom": "Ga9", "bonds_angstrom": {"O247": 1.787, "O258": 1.791, "O77": 1.86, "O237": 1.897}, "bond_angles_degrees": [94.4, 103.5, 110.2, 111.0, 117.3, 120.4], "iao_charge": 1.06, "iao_charge_in_the_clean_stack": 1.06}, {"atom": "O104", "bonds_angstrom": {"Al186": 1.83, "Zn38": 1.908, "Al146": 1.955, "Zn24": 2.258}, "bond_angles_degrees": [91.1, 91.5, 99.6, 110.5, 115.6, 140.6], "iao_charge": -1.05, "iao_charge_in_the_clean_stack": -1.06}, {"atom": "Zn34", "bonds_angstrom": {"O255": 1.934, "O203": 1.969, "O215": 2.078, "O143": 2.256}, "bond_angles_degrees": [92.1, 93.7, 95.3, 115.1, 119.0, 132.9], "iao_charge": 1.53, "iao_charge_in_the_clean_stack": 1.54}, {"atom": "O222", "bonds_angstrom": {"Al162": 1.823, "Al168": 1.864, "Al144": 1.99}, "bond_angles_degrees": [110.4, 121.3, 124.4], "iao_charge": -0.9, "iao_charge_in_the_clean_stack": -0.95}, {"atom": "Zn38", "bonds_angstrom": {"O104": 1.908, "O118": 1.95, "O102": 1.975, "O77": 2.107}, "bond_angles_degrees": [82.6, 88.1, 99.2, 103.6, 117.3, 142.9], "iao_charge": 1.52, "iao_charge_in_the_clean_stack": 1.51}], "new_bonds_angstrom": {"Zn34–O143": 2.26, "Zn38–O77": 2.11, "O101–Al186": 1.96, "O104–Al146": 1.96, "O228–O274": 1.41, "O245–O274": 1.43}, "broken_bonds_angstrom": {"Ga3–O77": 2.59, "Ga9–O104": 2.94, "Zn34–O222": 2.44, "Zn38–O269": 2.99, "Zn61–O245": 2.77, "O101–Al149": 2.79, "Al168–O228": 2.43}, "largest_move_of_a_host_atom_angstrom": {"within 5 Å": 0.8, "beyond": 0.76}, "included_correction_for_periodic_images_eV": 0.26, "near_atoms_angstrom": {"O255": [-0.45, -0.14, 0.05], "Zn34": [1.07, -1.27, -0.38], "Al144": [-0.3, -0.13, 1.91], "Al146": [-1.79, 1.05, -0.19], "O228": [0.82, 1.45, 1.66], "O274": [0.95, 2.23, 0.51], "Zn24": [-1.61, -1.95, -0.01], "O222": [1.44, -1.08, 2.03], "O245": [-0.31, 2.7, 0.01], "O101": [-1.85, 1.11, 1.78], "O78": [-1.6, 1.09, -2.12], "O203": [0.07, -2.9, 0.1], "O273": [-1.59, -1.4, 2.02], "O143": [0.57, -1.36, -2.58], "Zn53": [0.25, 0.57, -2.97], "O215": [2.98, -0.6, 0.07], "O104": [-3.16, -0.31, 0.12], "O123": [1.75, 1.63, -2.28], "Al168": [2.85, 0.11, 1.77], "Al186": [-3.13, -0.36, 1.95], "O237": [-2.49, -1.98, -2.1], "Al162": [1.69, -2.67, 2.89], "O247": [-3.09, -3.22, 0.23], "O259": [3.45, -0.74, -2.85], "Ga4": [3.92, -2.3, -0.1], "Zn38": [-4.91, 0.12, -0.51], "Ga9": [-3.99, -2.78, -1.25], "O118": [4.79, 1.57, -0.6], "O102": [-4.67, 0.29, -2.46], "O77": [5.43, -1.81, -1.03], "Ga3": [5.19, -0.79, -3.4], "O258": [-4.52, -4.25, -2.12], "O140": [5.36, -2.5, -4.21], "O88": [-5.4, -0.05, -5.07]}}, "change of HSE06's formation energy in a cell of twice the area, eV": -0.13, "higher_forms_without_the_electronic_search": {"r²SCAN": [{"eV_higher": 0.23, "net_spin_moment_mu_B": 0, "new_bonds_angstrom": {"Al146–O274": 2.21, "O228–O274": 1.41}}]}}, {"charge": "+1", "formation_energy_eV": {"HSE06": 0.67, "HISS": 0.13, "r²SCAN": 1.36}, "in_HSE06": {"net_spin_moment_mu_B": 1, "atoms": [{"atom": "O274", "bonds_angstrom": {"O123": 1.306, "Zn52": 2.098, "Zn61": 2.177}, "bond_angles_degrees": [103.4, 109.6, 117.4], "iao_charge": -0.4}, {"atom": "O123", "bonds_angstrom": {"O274": 1.306, "Zn53": 1.985, "Zn28": 2.092}, "bond_angles_degrees": [110.8, 115.5, 129.6], "iao_charge": -0.38, "iao_charge_in_the_clean_stack": -1.4}, {"atom": "Zn52", "bonds_angstrom": {"O118": 1.892, "O215": 1.925, "O259": 1.961, "O274": 2.098}, "bond_angles_degrees": [90.2, 97.3, 102.6, 107.7, 111.9, 139.1], "iao_charge": 1.52, "iao_charge_in_the_clean_stack": 1.5}, {"atom": "Zn61", "bonds_angstrom": {"O122": 1.938, "O239": 1.971, "O245": 2.003, "O274": 2.177, "O116": 2.3}, "iao_charge": 1.53, "iao_charge_in_the_clean_stack": 1.51}], "new_bonds_angstrom": {"Zn52–O274": 2.1, "Zn61–O274": 2.18, "O123–O274": 1.31}, "broken_bonds_angstrom": {"Zn52–O123": 2.82, "Zn61–O123": 2.79}, "largest_move_of_a_host_atom_angstrom": {"within 5 Å": 0.68, "beyond": 0.22}, "hirshfeld_spins": {"O123": 0.48, "O274": 0.4}, "hyperfine_couplings_MHz": [{"atom": "O123", "isotope": "O-17", "isotropic": -52.7, "principal_values": [-234.0, 36.3, 39.5]}, {"atom": "O274", "isotope": "O-17", "isotropic": -39.9, "principal_values": [-193.7, 35.2, 38.8]}, {"atom": "O245", "isotope": "O-17", "isotropic": -8.0, "principal_values": [-14.8, -4.6, -4.4]}, {"atom": "Zn61", "isotope": "Zn-67", "isotropic": -8.0, "principal_values": [-10.2, -9.6, -4.3]}], "localised_orbitals": [{"eV": 1.49, "spin": "down", "filling": 0.0, "share_on_the_near_atoms": 0.97, "largest_shares": {"O123": 0.46, "O274": 0.37}}], "included_correction_for_periodic_images_eV": 0.06, "near_atoms_angstrom": {"O255": [-0.44, -0.11, 0.01], "Zn34": [1.13, -1.3, -0.08], "Al146": [-1.11, 1.55, -0.16], "Al144": [-0.2, -0.11, 1.94], "O228": [1.17, 1.13, 1.78], "Zn24": [-1.65, -1.81, -0.1], "O101": [-1.31, 1.5, 1.77], "O222": [1.39, -1.31, 1.96], "O274": [1.79, 1.49, -1.63], "O203": [-0.04, -2.87, 0.03], "O273": [-1.68, -1.27, 2.04], "O78": [-1.55, 1.18, -2.22], "O245": [-0.12, 3.03, -0.37], "O215": [3.05, -0.57, 0.2], "O143": [0.44, -1.43, -2.8], "Zn53": [-0.09, 0.34, -3.26], "O123": [1.53, 1.44, -2.91], "Zn52": [3.64, 0.55, -1.25], "Zn61": [1.63, 3.61, -1.16], "O259": [3.38, -0.6, -2.82], "O239": [3.26, 3.91, -0.11], "O118": [4.91, 1.77, -0.56], "O122": [1.57, 4.28, -2.98], "Zn28": [2.38, 2.97, -4.06], "O116": [1.09, 5.46, 0.09]}}, "change of HSE06's formation energy in a cell of twice the area, eV": 0.11, "higher_forms_without_the_electronic_search": {"HSE06": [{"eV_higher": 0.09, "net_spin_moment_mu_B": 1, "new_bonds_angstrom": {"O228–O274": 1.34}}], "r²SCAN": [{"eV_higher": 0.04, "net_spin_moment_mu_B": 1, "new_bonds_angstrom": {"O228–O274": 1.38}}, {"eV_higher": 0.2, "net_spin_moment_mu_B": 1, "new_bonds_angstrom": {"Zn38–O77": 2.14, "Zn61–O274": 2.01, "O87–Al192": 2.1, "O101–Al186": 2.01, "O104–Al146": 1.98, "O245–O274": 1.4}, "broken_bonds_angstrom": {"Ga3–O77": 2.49, "Ga9–O104": 2.93, "Zn38–O269": 2.83, "Zn61–O245": 2.84, "O101–Al149": 2.75}}, {"eV_higher": 0.31, "net_spin_moment_mu_B": 1, "new_bonds_angstrom": {"Zn53–O274": 1.98, "O123–O274": 1.35}, "broken_bonds_angstrom": {"Zn53–O123": 2.92}}]}}, {"charge": "0", "formation_energy_eV": {"HSE06": 1.3, "HISS": 1.11, "r²SCAN": 1.27}, "in_HSE06": {"net_spin_moment_mu_B": 0, "atoms": [{"atom": "O274", "bonds_angstrom": {"O255": 1.469, "Al144": 1.939, "Al146": 2.005, "Zn34": 2.244}, "bond_angles_degrees": [62.6, 90.0, 97.2, 105.1, 119.9, 171.5], "iao_charge": -0.53}, {"atom": "Ga4", "bonds_angstrom": {"O115": 1.844, "O77": 1.862, "O104": 1.884, "O215": 1.888}, "bond_angles_degrees": [90.1, 104.7, 108.1, 108.3, 119.8, 126.1], "iao_charge": 1.13, "iao_charge_in_the_clean_stack": 1.13}, {"atom": "O248", "bonds_angstrom": {"Al185": 1.792, "Ga5": 1.844, "Zn34": 1.974}, "bond_angles_degrees": [90.0, 103.4, 118.1], "iao_charge": -0.96, "iao_charge_in_the_clean_stack": -0.84}, {"atom": "Ga9", "bonds_angstrom": {"O258": 1.789, "O247": 1.811, "O77": 1.84, "O237": 1.85}, "bond_angles_degrees": [98.2, 98.7, 107.8, 114.8, 117.2, 120.7], "iao_charge": 1.08, "iao_charge_in_the_clean_stack": 1.06}, {"atom": "O104", "bonds_angstrom": {"Al186": 1.751, "Ga4": 1.884, "Zn38": 1.911}, "bond_angles_degrees": [103.9, 118.1, 126.6], "iao_charge": -0.98, "iao_charge_in_the_clean_stack": -1.06}, {"atom": "Zn24", "bonds_angstrom": {"O203": 1.849, "O247": 1.91, "O255": 1.937, "O273": 2.187}, "bond_angles_degrees": [79.7, 95.2, 97.9, 109.2, 118.4, 132.3], "iao_charge": 1.55, "iao_charge_in_the_clean_stack": 1.56}, {"atom": "Zn34", "bonds_angstrom": {"O248": 1.974, "O222": 1.982, "O203": 2.012, "O215": 2.116, "O274": 2.244}, "iao_charge": 1.54, "iao_charge_in_the_clean_stack": 1.54}, {"atom": "O255", "bonds_angstrom": {"O274": 1.469, "Al146": 1.861, "Zn24": 1.937}, "bond_angles_degrees": [72.9, 103.3, 158.9], "iao_charge": -0.59, "iao_charge_in_the_clean_stack": -1.07}], "new_bonds_angstrom": {"Ga4–O104": 1.88, "Zn34–O274": 2.24, "Al144–O274": 1.94, "Al146–O274": 2.0, "O255–O274": 1.47}, "broken_bonds_angstrom": {"Ga4–O248": 3.53, "Ga9–O104": 2.94, "Zn24–O104": 3.2, "Zn34–O255": 3.24, "Al144–O255": 2.72}, "largest_move_of_a_host_atom_angstrom": {"within 5 Å": 1.04, "beyond": 1.29}, "included_correction_for_periodic_images_eV": -0.01, "near_atoms_angstrom": {"O274": [0.0, 0.0, 0.0], "O255": [-1.36, -0.28, -0.48], "Al144": [-0.13, -0.06, 1.93], "Al146": [-1.22, 1.56, -0.28], "Zn34": [1.53, -1.64, 0.05], "O228": [1.23, 1.19, 1.84], "O101": [-1.31, 1.44, 1.66], "Zn24": [-1.62, -2.14, 0.0], "O222": [1.5, -1.25, 1.99], "O273": [-1.68, -1.21, 1.98], "O203": [0.02, -2.95, 0.25], "O245": [-0.24, 3.03, -0.39], "O78": [-1.52, 1.32, -2.35], "Zn53": [0.24, 0.55, -3.05], "O123": [1.7, 1.59, -2.29], "O215": [3.27, -0.43, 0.24], "O143": [0.42, -1.38, -2.98], "O248": [2.18, -2.98, -1.25], "O237": [-2.61, -1.98, -2.24], "Al186": [-3.42, -0.62, 2.0], "Ga5": [2.14, -2.07, -2.85], "Al185": [0.79, -4.04, -0.85], "O104": [-4.39, -0.62, 0.54], "O247": [-3.2, -3.21, 0.17], "Zn38": [-4.48, 1.0, -0.48], "Ga4": [4.9, -1.38, 0.33], "Ga9": [-4.03, -2.81, -1.39], "O115": [4.77, -2.62, 1.69], "O77": [5.35, -1.93, -1.39], "O258": [-4.55, -4.35, -2.14]}}, "higher_forms_without_the_electronic_search": {"HSE06": [{"eV_higher": 0.06, "net_spin_moment_mu_B": 0, "new_bonds_angstrom": {"Zn52–O274": 1.91, "Zn61–O274": 1.97, "O123–O274": 1.44}, "broken_bonds_angstrom": {"Zn52–O123": 2.67, "Zn61–O123": 2.77}}], "r²SCAN": [{"eV_higher": 0.17, "net_spin_moment_mu_B": 0, "new_bonds_angstrom": {"Ga4–O104": 1.81, "Zn24–O274": 2.09, "Zn34–O248": 2.0, "Zn34–O274": 2.08, "Zn38–O255": 2.06, "Al144–O274": 1.93, "Al146–O274": 1.89, "Al186–O255": 1.98}, "broken_bonds_angstrom": {"Ga4–O248": 3.21, "Ga9–O104": 3.27, "Zn34–O255": 4.26, "Al144–O255": 3.15}}, {"eV_higher": 0.2, "net_spin_moment_mu_B": 0, "new_bonds_angstrom": {"In22–O123": 2.33, "Zn23–O123": 1.95, "Zn28–O274": 1.94, "Zn52–O274": 1.95, "Zn53–O274": 1.95, "Zn61–O274": 1.96, "O122–O123": 1.49}, "broken_bonds_angstrom": {"Zn23–O122": 2.82, "Zn28–O122": 2.86, "Zn52–O123": 4.42, "Zn53–O123": 4.02, "Zn61–O123": 2.88}}, {"eV_higher": 0.26, "net_spin_moment_mu_B": 0, "new_bonds_angstrom": {"Ga8–O123": 2.13, "Zn28–O274": 2.02, "Zn31–O123": 1.97, "Zn52–O274": 1.94, "Zn53–O274": 1.91, "Zn61–O274": 2.01, "O78–O123": 1.51}, "broken_bonds_angstrom": {"Zn28–O123": 4.3, "Zn31–O78": 2.5, "Zn52–O123": 4.98, "Zn53–O78": 3.06, "Zn61–O123": 4.22}}, {"eV_higher": 0.29, "net_spin_moment_mu_B": 0, "new_bonds_angstrom": {"Zn24–O274": 1.94, "Al146–O274": 1.87, "O255–O274": 1.5}, "broken_bonds_angstrom": {"Zn24–O237": 2.49, "Zn24–O255": 2.75}}, {"eV_higher": 0.37, "net_spin_moment_mu_B": 0, "new_bonds_angstrom": {"Zn34–O274": 1.94, "Zn53–O274": 2.11, "O255–O274": 1.49}, "broken_bonds_angstrom": {"Zn34–O255": 2.46}}, {"eV_higher": 0.41, "net_spin_moment_mu_B": 0, "new_bonds_angstrom": {"Zn28–O274": 2.05, "Zn52–O274": 1.94, "Zn61–O274": 2.0, "O123–O274": 1.49}, "broken_bonds_angstrom": {"Zn28–O123": 3.16, "Zn52–O123": 2.49, "Zn61–O123": 2.74}}, {"eV_higher": 0.57, "net_spin_moment_mu_B": 0, "new_bonds_angstrom": {"Zn53–O274": 2.11, "Al146–O274": 1.81, "O255–O274": 1.44}, "broken_bonds_angstrom": {"O101–Al149": 2.75, "Al146–O255": 2.61}}, {"eV_higher": 1.16, "net_spin_moment_mu_B": 2, "new_bonds_angstrom": {"Zn28–O274": 2.11, "Zn51–O123": 2.21, "Zn52–O274": 1.92, "Zn53–O274": 2.01, "Zn61–O274": 1.97, "Zn64–O123": 2.27}, "broken_bonds_angstrom": {"Zn52–O123": 2.93, "Zn61–O123": 4.11}}]}}, {"charge": "−1", "formation_energy_eV": {"HSE06": 2.77, "HISS": 3.24, "r²SCAN": 1.3}, "in_HSE06": {"net_spin_moment_mu_B": 1, "atoms": [{"atom": "O274", "bonds_angstrom": {"Al146": 1.881, "Al144": 1.925, "Zn34": 2.149, "Zn24": 2.163}, "bond_angles_degrees": [85.5, 88.3, 94.6, 97.2, 105.8, 166.8], "iao_charge": -0.91}, {"atom": "O255", "bonds_angstrom": {"Al146": 1.959, "Zn24": 1.99, "Al186": 2.005, "Zn38": 2.25}, "bond_angles_degrees": [86.4, 92.5, 99.0, 109.8, 126.0, 144.9], "iao_charge": -0.8, "iao_charge_in_the_clean_stack": -1.07}, {"atom": "Ga4", "bonds_angstrom": {"O104": 1.802, "O115": 1.85, "O77": 1.868, "O215": 1.871}, "bond_angles_degrees": [95.1, 100.9, 111.4, 112.8, 114.1, 120.3], "iao_charge": 1.14, "iao_charge_in_the_clean_stack": 1.13}, {"atom": "O248", "bonds_angstrom": {"Al185": 1.799, "Ga5": 1.838, "Zn34": 2.007}, "bond_angles_degrees": [89.6, 101.9, 116.2], "iao_charge": -0.95, "iao_charge_in_the_clean_stack": -0.84}, {"atom": "Ga9", "bonds_angstrom": {"O258": 1.786, "O247": 1.8, "O77": 1.851, "O237": 1.88}, "bond_angles_degrees": [95.8, 96.2, 109.8, 116.2, 119.6, 120.3], "iao_charge": 1.08, "iao_charge_in_the_clean_stack": 1.06}, {"atom": "O104", "bonds_angstrom": {"Al186": 1.787, "Ga4": 1.802, "Zn38": 1.893}, "bond_angles_degrees": [104.8, 117.1, 137.4], "iao_charge": -0.96, "iao_charge_in_the_clean_stack": -1.06}, {"atom": "Zn24", "bonds_angstrom": {"O203": 1.863, "O255": 1.99, "O247": 2.068, "O274": 2.163, "O237": 2.23, "O273": 2.253}, "iao_charge": 1.56, "iao_charge_in_the_clean_stack": 1.56}, {"atom": "Zn34", "bonds_angstrom": {"O222": 1.991, "O248": 2.007, "O203": 2.032, "O215": 2.119, "O274": 2.149}, "iao_charge": 1.54, "iao_charge_in_the_clean_stack": 1.54}], "new_bonds_angstrom": {"Ga4–O104": 1.8, "Zn24–O274": 2.16, "Zn34–O274": 2.15, "Zn38–O255": 2.25, "Al144–O274": 1.92, "Al146–O274": 1.88, "Al186–O255": 2.0}, "broken_bonds_angstrom": {"Ga4–O248": 3.3, "Ga9–O104": 3.14, "Zn24–O104": 3.62, "Zn34–O255": 4.18, "Al144–O255": 3.05}, "largest_move_of_a_host_atom_angstrom": {"within 5 Å": 2.06, "beyond": 1.11}, "hirshfeld_spins": {"O255": 0.47, "O274": 0.31, "O104": 0.07}, "hyperfine_couplings_MHz": [{"atom": "O255", "isotope": "O-17", "isotropic": -32.4, "principal_values": [-203.2, 52.9, 53.1]}, {"atom": "O274", "isotope": "O-17", "isotropic": -40.2, "principal_values": [-152.0, 15.5, 16.0]}, {"atom": "Zn24", "isotope": "Zn-67", "isotropic": -44.0, "principal_values": [-51.6, -44.2, -36.3]}, {"atom": "O104", "isotope": "O-17", "isotropic": -20.7, "principal_values": [-48.4, -7.0, -6.6]}], "localised_orbitals": [{"eV": 2.06, "spin": "down", "filling": 0.0, "share_on_the_near_atoms": 0.82, "largest_shares": {"O255": 0.42, "O274": 0.28, "O104": 0.07}}], "included_correction_for_periodic_images_eV": 0.08, "near_atoms_angstrom": {"O274": [-0.19, -0.09, 0.01], "Al146": [-1.27, 1.44, -0.17], "Al144": [-0.12, -0.11, 1.94], "Zn34": [1.39, -1.55, 0.0], "Zn24": [-1.53, -1.78, -0.14], "O228": [1.23, 1.16, 1.82], "O255": [-2.51, -0.06, 0.04], "O101": [-1.23, 1.52, 1.8], "O222": [1.49, -1.29, 1.97], "O273": [-1.62, -1.22, 2.05], "O78": [-1.5, 1.2, -2.2], "O203": [-0.09, -2.94, 0.14], "O245": [-0.28, 2.98, -0.36], "Zn53": [0.26, 0.52, -2.97], "O215": [3.17, -0.42, 0.18], "O123": [1.72, 1.59, -2.3], "O143": [0.43, -1.4, -2.98], "O237": [-2.48, -1.96, -2.14], "O248": [2.18, -2.94, -1.21], "Al186": [-3.39, -0.63, 1.75], "Ga5": [2.16, -2.08, -2.84], "Al185": [0.78, -4.02, -0.87], "O247": [-3.17, -2.96, 0.31], "Zn38": [-4.43, 1.02, -0.42], "O104": [-4.81, -0.48, 0.67], "Ga4": [4.73, -1.45, 0.26], "Ga9": [-3.96, -2.77, -1.3], "O115": [4.69, -2.64, 1.67], "O77": [5.36, -2.0, -1.41], "O258": [-4.38, -4.28, -2.15]}}, "higher_forms_without_the_electronic_search": {"r²SCAN": [{"eV_higher": 0.97, "net_spin_moment_mu_B": 1, "new_bonds_angstrom": {"In14–O249": 2.37, "Zn34–O274": 1.99, "Zn52–O274": 2.15, "Zn53–O274": 2.09, "Al146–O228": 1.85, "Al146–O274": 1.87}, "broken_bonds_angstrom": {"Zn53–O119": 2.43, "O78–Al146": 3.51, "O101–Al144": 2.35, "Al146–O269": 3.19, "Al149–O257": 2.65}}, {"eV_higher": 1.28, "net_spin_moment_mu_B": 1, "new_bonds_angstrom": {"Ga5–O274": 1.9, "Zn34–O274": 1.87, "Zn52–O274": 2.27, "Zn53–O274": 2.01}}, {"eV_higher": 1.35, "net_spin_moment_mu_B": 1, "new_bonds_angstrom": {"Zn52–O274": 1.88, "Zn53–O274": 2.01, "Zn61–O274": 1.93, "Zn64–O123": 2.09}, "broken_bonds_angstrom": {"Zn52–O123": 2.94, "Zn53–O119": 2.44, "Zn61–O123": 3.47, "Zn64–O90": 3.02}}, {"eV_higher": 1.53, "net_spin_moment_mu_B": 1, "new_bonds_angstrom": {"Zn52–O274": 1.95, "Zn53–O274": 2.14, "Zn61–O274": 2.07, "Zn64–O123": 2.1, "Al146–O274": 1.82}, "broken_bonds_angstrom": {"Zn52–O123": 2.93, "Zn61–O123": 3.72, "Zn64–O90": 2.64, "O101–Al146": 3.05, "Al146–O269": 3.03}}]}}, {"charge": "−2", "formation_energy_eV": {"HSE06": 3.95, "HISS": 4.7, "r²SCAN": 1.98}, "in_HSE06": {"net_spin_moment_mu_B": 0, "atoms": [{"atom": "O274", "bonds_angstrom": {"Al146": 1.93, "Al144": 2.015, "Zn34": 2.096, "Zn53": 2.128, "Zn24": 2.219}, "iao_charge": -1.13}, {"atom": "Ga4", "bonds_angstrom": {"O104": 1.774, "O115": 1.856, "O77": 1.868, "O215": 1.87}, "bond_angles_degrees": [99.5, 99.9, 106.8, 111.4, 114.6, 121.4], "iao_charge": 1.12, "iao_charge_in_the_clean_stack": 1.13}, {"atom": "O248", "bonds_angstrom": {"Al185": 1.801, "Ga5": 1.841, "Zn34": 2.015}, "bond_angles_degrees": [88.9, 101.5, 115.2], "iao_charge": -0.95, "iao_charge_in_the_clean_stack": -0.84}, {"atom": "Ga9", "bonds_angstrom": {"O258": 1.788, "O247": 1.794, "O77": 1.852, "O237": 1.877}, "bond_angles_degrees": [95.8, 97.4, 109.2, 117.5, 117.5, 120.6], "iao_charge": 1.07, "iao_charge_in_the_clean_stack": 1.06}, {"atom": "O104", "bonds_angstrom": {"Ga4": 1.774, "Al186": 1.798, "Zn38": 1.912}, "bond_angles_degrees": [96.6, 118.5, 136.9], "iao_charge": -0.99, "iao_charge_in_the_clean_stack": -1.06}, {"atom": "Zn24", "bonds_angstrom": {"O203": 1.893, "O255": 1.996, "O247": 2.123, "O273": 2.197, "O274": 2.219, "O237": 2.25}, "iao_charge": 1.54, "iao_charge_in_the_clean_stack": 1.56}, {"atom": "Zn34", "bonds_angstrom": {"O222": 1.991, "O248": 2.015, "O203": 2.034, "O274": 2.096, "O215": 2.115}, "iao_charge": 1.53, "iao_charge_in_the_clean_stack": 1.54}, {"atom": "O255", "bonds_angstrom": {"Al186": 1.893, "Al146": 1.918, "Zn24": 1.996, "Zn38": 2.046}, "bond_angles_degrees": [89.3, 92.8, 102.3, 104.3, 127.7, 144.4], "iao_charge": -1.08, "iao_charge_in_the_clean_stack": -1.07}], "new_bonds_angstrom": {"Ga4–O104": 1.77, "Zn24–O274": 2.22, "Zn34–O274": 2.1, "Zn38–O255": 2.05, "Zn53–O274": 2.13, "Al144–O274": 2.02, "Al146–O274": 1.93, "Al186–O255": 1.89}, "broken_bonds_angstrom": {"Ga4–O248": 3.26, "Ga9–O104": 3.29, "Zn24–O104": 3.75, "Zn34–O255": 4.29, "Zn53–O119": 3.23, "Zn60–O80": 2.62, "Al144–O255": 3.13}, "largest_move_of_a_host_atom_angstrom": {"within 5 Å": 2.17, "beyond": 1.51}, "included_correction_for_periodic_images_eV": 0.3, "near_atoms_angstrom": {"O274": [-0.05, -0.02, -0.11], "Al144": [-0.07, -0.09, 1.9], "Al146": [-1.33, 1.42, -0.13], "Zn34": [1.38, -1.54, 0.0], "Zn53": [0.3, 0.35, -2.18], "Zn24": [-1.54, -1.66, -0.14], "O228": [1.28, 1.19, 1.85], "O255": [-2.61, 0.01, 0.08], "O101": [-1.19, 1.52, 1.82], "O222": [1.5, -1.29, 1.97], "O273": [-1.57, -1.19, 2.01], "O203": [-0.13, -2.9, 0.09], "O78": [-1.54, 1.21, -2.16], "O245": [-0.3, 2.99, -0.35], "O215": [3.17, -0.43, 0.19], "O123": [1.77, 1.59, -2.19], "O143": [0.44, -1.39, -2.96], "O237": [-2.48, -1.95, -2.16], "Al186": [-3.42, -0.6, 1.68], "O248": [2.19, -2.94, -1.2], "Ga5": [2.16, -2.08, -2.83], "Al185": [0.77, -4.0, -0.87], "O247": [-3.2, -2.9, 0.32], "Zn38": [-4.37, 0.94, -0.42], "Ga4": [4.71, -1.48, 0.26], "Ga9": [-3.94, -2.76, -1.3], "O104": [-4.97, -0.42, 0.78], "O115": [4.66, -2.66, 1.69], "O77": [5.37, -2.01, -1.41], "O258": [-4.36, -4.27, -2.16]}}, "higher_forms_without_the_electronic_search": {"HSE06": [{"eV_higher": 0.11, "net_spin_moment_mu_B": 0, "new_bonds_angstrom": {"Ga10–O138": 1.9, "In14–O103": 2.03, "Zn23–O103": 2.07, "Zn28–O274": 2.03, "Zn46–O138": 1.9, "Zn51–O123": 1.94, "Zn52–O274": 1.93, "Zn53–O274": 1.93, "Zn54–O123": 1.99, "Zn60–O253": 2.12, "Zn61–O274": 2.0, "Zn62–O258": 2.14, "Zn64–O123": 1.97, "Zn65–O103": 2.06}, "broken_bonds_angstrom": {"Ga9–O104": 2.84, "In14–O138": 3.2, "Zn23–O138": 3.04, "Zn28–O103": 2.89, "Zn46–O98": 2.57, "Zn51–O103": 4.64, "Zn52–O123": 4.45, "Zn53–O123": 3.67, "Zn60–O80": 2.7, "Zn61–O123": 4.65, "Zn62–O239": 2.82, "Zn64–O90": 2.57, "Zn64–O103": 3.78}}], "r²SCAN": [{"eV_higher": 0.99, "net_spin_moment_mu_B": 0, "new_bonds_angstrom": {"Ga10–O138": 2.0, "In14–O103": 2.09, "Zn23–O103": 2.13, "Zn46–O138": 1.99, "Zn51–O123": 1.95, "Zn52–O274": 1.97, "Zn53–O274": 2.08, "Zn61–O274": 2.11, "Zn62–O258": 2.28, "Zn64–O123": 1.94, "Zn64–O259": 2.25, "Al146–O274": 1.83}, "broken_bonds_angstrom": {"Ga9–O104": 2.61, "In14–O138": 3.04, "Zn51–O103": 4.13, "Zn52–O123": 3.63, "Zn61–O123": 4.0, "Zn62–O239": 2.55, "Zn64–O90": 3.27, "Zn64–O103": 3.57, "O101–Al146": 3.21, "Al146–O269": 3.09}}, {"eV_higher": 1.64, "net_spin_moment_mu_B": 0, "new_bonds_angstrom": {"Zn52–O274": 1.97, "Zn53–O274": 2.14, "Zn61–O274": 2.02, "Zn64–O123": 1.96, "Al146–O274": 1.78}, "broken_bonds_angstrom": {"Zn61–O123": 3.31, "Zn64–O90": 2.98, "O101–Al146": 3.0, "Al146–O269": 2.88}}, {"eV_higher": 1.78, "net_spin_moment_mu_B": 0, "new_bonds_angstrom": {"Zn34–O274": 1.9, "Zn52–O274": 2.04, "Zn53–O274": 2.09, "Al146–O274": 1.77}, "broken_bonds_angstrom": {"Zn34–O255": 2.37, "O101–Al146": 3.1, "Al146–O269": 3.0}}, {"eV_higher": 2.2, "net_spin_moment_mu_B": 0, "new_bonds_angstrom": {"Zn34–O274": 2.02, "Zn52–O274": 1.89, "Zn53–O274": 2.03, "Zn61–O274": 2.06}, "broken_bonds_angstrom": {"Zn52–O123": 3.89, "O101–Al146": 2.61, "Al149–O257": 2.49}}]}}], "to_add_to_HSE06's_formation_energies_eV": {"with O from amorphous Al₂O₃ that is in equilibrium with the element Al": 5.0}, "agreement_of_the_functionals": {"formation_energies_of_one_sign": "4 of 5"}, "run_times": ["r²SCAN relaxation in our DFT code, 49 runs (273 to 274 atoms): 41 to 1,841 s each on 16 vCPUs (AMD EPYC, AMD EPYC 9755, Intel Xeon, Intel Xeon 6975P-C).", "search of the defect's forms with the learned potential PET-MAD, 2 runs (274 atoms): 350 to 556 s each on 16 vCPUs (AMD EPYC, Intel Xeon).", "r²SCAN single point with a search for lower states in our DFT code, 7 runs (273 to 274 atoms): 156 to 601 s each on 16 vCPUs (AMD EPYC, Intel Xeon, Intel Xeon 6975P-C).", "r²SCAN rough single points on the proposed forms in our DFT code, 8 runs (274 atoms): 104 to 408 s each on 16 vCPUs (AMD EPYC, AMD EPYC 9755, Intel Xeon).", "relaxations with a learned potential, and not DFT, 9 runs (274 atoms): 9 to 24 s each on one shared H100.", "HSE06 relaxation in our DFT code, 6 runs (273 to 274 atoms): 400 to 2,366 s each on 16 vCPUs (AMD EPYC, Intel Xeon).", "HSE06 single point with a search for lower states in our DFT code, 6 runs (273 to 274 atoms): 607 to 2,504 s each on 32 vCPUs (AMD EPYC, Intel Xeon).", "HSE06 relaxation in our DFT code, 5 runs (274 atoms): 590 to 1,078 s each on 32 vCPUs (AMD EPYC, Intel Xeon).", "HISS single point with a search for lower states in our DFT code, 5 runs (274 atoms): 59 to 94 s each on one H100.", "HISS single point with a search for lower states in our DFT code (273 atoms): 625 s on 32 vCPUs (AMD EPYC).", "TASK single point with a search for lower states in our DFT code, 5 runs (274 atoms): 13 to 21 s each on one H100.", "TASK single point with a search for lower states in our DFT code (273 atoms): 135 s on 16 vCPUs (AMD EPYC).", "HSE06 single point with a search for lower states in our DFT code, 3 runs (274 atoms): 47 to 69 s each on one H100.", "r²SCAN relaxation in our DFT code (273 atoms): 18 s on one H100.", "HSE06 relaxation in our DFT code (546 atoms): 30 s on one H200.", "HSE06 relaxation in our DFT code, 5 runs (547 atoms): 49 to 225 s each on one H100."]}